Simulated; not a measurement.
{"formula": "Ca3ZnGe3", "space_group": "C2/m", "property": "orbital make-up of the electronic states", "method": {"name": "r²SCAN, with Löwdin's projections of the states", "program": "our DFT code", "known_error": "In our tests on 61 crystals, our DFT code and VASP agreed within 0.05 eV on a centre and 1 point on a share nine times in ten, but another choice of orbitals often changes a share by 10 to 60% of itself, and typically moves a centre by 0.1 eV, or by 0.3 for an early metal's d and 0.7 for a metal's p."}, "notes": ["Our DFT code projects the states on free atoms' orbitals, made orthogonal by Löwdin's method, and our own script averages over energy, so counts and shares are approximate.", "A shell's centre is the mean energy of the middle 80% of its filled states, over all its element's atoms, and its marks are the means around their 10% and 90% points. Its count includes its share of the bonds, so a formally empty shell has one too.", "In our tests against measurement (in arXiv:1505.05245 and arXiv:2007.11150), r²SCAN put the d states of Zn and Cd 1.6 to 3.2 eV too high.", "Energies are from the Fermi level, and states are counted down to −17 eV. A shell may have gaps between its marks, so its centre is a mean and needn't be a level. Weight in a distant band can pull a mark far out, and the centre too.", "Densities of states are of both spins, and are converged to about 5%, except beside narrow peaks and in dips. Those at the Fermi level are averaged over about 0.1 eV, so beside a steep edge they take in its tail.", "The rest of the states lies in shells that aren't named, such as most elements' outer s, or in no orbital, as between the atoms. Most metals' empty p shells aren't projected on, so their neighbours' counts and shares take in part of that weight.", "The empty d shell of Ca is projected on for the shares, and not for the counts.", "The d shell of Ca is wide enough to take in part of the neighbours' states, so its weight at the Fermi level can be too high."], "structure": {"cell": {"a": 10.676, "b": 4.516, "c": 14.194, "beta": 110.88}, "sites": [["Ca", "4i", 0.0347, 0, 0.3812], ["Ca", "4i", 0.0977, 0, 0.9222], ["Ca", "4i", 0.2436, 0, 0.226], ["Zn", "4i", 0.2577, 0, 0.6023], ["Ge", "4i", 0.3698, 0, 0.4603], ["Ge", "4i", 0.388, 0, 0.9239], ["Ge", "4i", 0.4596, 0, 0.7682]], "relaxed_in": "r²SCAN", "starting_structure": "a calculated one from the Alexandria database"}, "values": {"filled_shells": {"Zn 3d": {"electrons_per_atom": 10.0, "centre_eV": -8.0, "lower_mark_eV": -8.3, "upper_mark_eV": -7.7}, "Ge 4s": {"electrons_per_atom": 1.6, "centre_eV": -8.84, "lower_mark_eV": -10.8, "upper_mark_eV": -4.8}, "Ge 4p": {"electrons_per_atom": 3.8, "centre_eV": -2.75, "lower_mark_eV": -6.1, "upper_mark_eV": -1.2}}, "states_at_the_fermi_level_per_eV_per_atom": 0.21, "mean_states_per_eV_per_atom_in_ranges_from_the_fermi_level": {"−1.5 to 0 eV": 0.25, "−0.3 to 0 eV": 0.13, "0 to 0.3 eV": 0.45, "0 to 1.5 eV": 0.52}, "shares_at_the_fermi_level_percent": {"Ca 3d": 47, "Ge 4p": 29, "Ge 4s": 5, "the rest": 18}, "states_at_the_fermi_level_per_eV_per_atom_of_its_element": {"Ca 3d": 0.23, "Zn 3d": 0.005, "Ge 4s": 0.023, "Ge 4p": 0.14}}, "ground_state": {"method": "r²SCAN", "program": "our DFT code", "energy_above_hull_meV_per_atom": 29, "magnetic_order": "none"}, "notes_on_the_results": {"notes": ["Within 1.5 eV of the Fermi level the density of states, per eV and atom and averaged over about 0.1 eV, is highest (0.66) at +0.70 eV. Within 1.5 eV of the Fermi level it is lowest (0.10) at −0.30 eV."]}, "run_times": {"this_property": ["Our DFT code, r²SCAN single point with density of states, 2 runs (14 atoms, 9×9×9 k-mesh, 16×16×16 k-mesh for the density of states): 13 to 16 min each on 16 vCPUs (AMD EPYC).", "Of these, the runs added for the analysis of the shells (methods run: r²SCAN) used 4.2 vCPU-hours.", "Of these, the runs added for the analysis of the Fermi level (methods run: r²SCAN) used 3.3 vCPU-hours.", "A calculation may also rest on runs that weren't added for it."]}}